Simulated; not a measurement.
{"formula": "CuAlSnSe4", "space_group": "I-4", "property": "Seebeck coefficient against doping and temperature", "of": {"carriers": "electrons"}, "method": {"name": "Boltzmann equation at a constant relaxation time, on r²SCAN's bands with spin–orbit coupling and without rVV10", "program": "The DFT code and BoltzTraP2 26.3.1", "known_error": "In our tests on 18 doped crystals with gaps under 1 eV in r²SCAN, it missed 76 measured coefficients by 24 μV/K in the median, and nine in ten by under 100."}, "notes": ["BoltzTraP2 interpolated the bands from 242 k-points that symmetry leaves distinct, and misses further points near the edges by about 1 meV.", "Each mass is that of one parabolic band with as many electrons and the same conductivity or Seebeck coefficient. Those are of the electrons alone, and count the undoped crystal's own among them.", "The values without an axis are for grains of all orientations side by side.", "While one sign of carrier conducts, the coefficient depends on how the relaxation time changes with energy, and not on its length. The second set of values has scattering in proportion to the density of states, which in doped crystals missed measurements by more, nearly always falling short, and sometimes had the wrong sign.", "Doping only moves the Fermi level in the static crystal's bands, which is crude at 10²¹ per cm³. Phonon drag and polarons are left out, and whether the crystal can be so doped or so heated isn't calculated.", "The remaining notes are on the crystal's structure and ground state.", "r²SCAN+rVV10 puts Cu's and Ag's filled d levels too high, so such a compound's gap is typically 0.6 to 1.1 eV too narrow, and can close."], "caution": "Some of these results are doubtful; see the notes after them.", "values": {"net_doping_per_cm3": [1e+18, 1e+19, 1e+20, 1e+21], "seebeck_coefficient_microvolt_per_K": {"300 K": [-285, -122, -87, -38], "600 K": [-434, -257, -157, -75], "900 K": [-510, -373, -221, -106]}, "seebeck_coefficient_with_scattering_by_density_of_states_microvolt_per_K": {"300 K": [-223, -63, 40, 0], "600 K": [-323, -137, 4, 8], "900 K": [-399, -217, -50, 11]}, "seebeck_coefficient_by_axis_microvolt_per_K": {"a": {"300 K": [-287, -125, -89, -44], "600 K": [-441, -265, -165, -83], "900 K": [-529, -385, -232, -114]}, "c": {"300 K": [-278, -114, -76, 13], "600 K": [-411, -232, -122, -2], "900 K": [-432, -323, -166, -28]}}, "conductivity_over_relaxation_time_1e18_per_ohm_m_s": {"300 K": [0.13, 1.2, 7.2, 36], "600 K": [0.096, 0.89, 6.2, 33], "900 K": [0.073, 0.61, 5.0, 30]}, "conductivity_over_relaxation_time_by_axis_1e18_per_ohm_m_s": {"a": {"300 K": [0.15, 1.3, 8.6, 48], "600 K": [0.11, 1.0, 7.5, 45], "900 K": [0.088, 0.74, 6.2, 41]}, "c": {"300 K": [0.1, 0.85, 4.5, 11], "600 K": [0.066, 0.59, 3.5, 9.9], "900 K": [0.044, 0.35, 2.5, 8.6]}}, "undoped_seebeck_coefficient_microvolt_per_K": {"600 K": -501, "900 K": -332}, "undoped_seebeck_coefficient_with_scattering_by_density_of_states_microvolt_per_K": {"600 K": -732, "900 K": -478}, "undoped_seebeck_coefficient_by_axis_microvolt_per_K": {"a": {"600 K": -556, "900 K": -390}, "c": {"600 K": -336, "900 K": -135}}, "undoped_conductivity_over_relaxation_time_1e18_per_ohm_m_s": {"600 K": 0.00082, "900 K": 0.03}, "undoped_conductivity_over_relaxation_time_by_axis_1e18_per_ohm_m_s": {"a": {"600 K": 0.00092, "900 K": 0.035}, "c": {"600 K": 0.00062, "900 K": 0.021}}, "undoped_carriers_of_each_sign_per_cm3": {"600 K": 6900000000000000.0, "900 K": 3.8e+17}, "fermi_level_above_the_conduction_band_bottom_eV": {"300 K": [-0.02, 0.07, 0.22, 0.41], "600 K": [-0.11, 0.02, 0.18, 0.39], "900 K": [-0.26, -0.08, 0.11, 0.37]}, "conductivity_mass_in_electron_masses": {"300 K": [0.21, 0.24, 0.39, 0.79], "600 K": [0.29, 0.32, 0.46, 0.84], "900 K": [0.45, 0.46, 0.57, 0.93]}, "seebeck_mass_in_electron_masses": {"300 K": [0.19, 0.21, 0.66, 1.3], "600 K": [0.32, 0.36, 0.7, 1.3], "900 K": [0.58, 0.61, 0.83, 1.3]}, "highest_power_factor_over_relaxation_time_1e10_W_per_m_K2_s": {"300 K": 7.0, "600 K": 21, "900 K": 36}, "doping_at_that_power_factor_per_cm3": {"300 K": 3e+20, "600 K": 4e+20, "900 K": 6e+20}, "seebeck_coefficient_at_that_power_factor_microvolt_per_K": {"300 K": -67, "600 K": -106, "900 K": -132}, "with_a_coefficient_of_at_least_100_microvolt_per_K": {"highest_power_factor_over_relaxation_time_1e10_W_per_m_K2_s": {"300 K": 1.8}, "doping_at_that_power_factor_per_cm3": {"300 K": 2e+19}, "seebeck_coefficient_at_that_power_factor_microvolt_per_K": {"300 K": -101}}, "gap_of_these_bands_eV": 0.89}, "structure": {"cell": {"a": 5.561, "c": 11.12}, "sites": [["Cu", "2a", 0, 0, 0], ["Al", "2b", 0, 0, 0.5], ["Sn", "2c", 0, 0.5, 0.25], ["Se", "8g", 0.2257, 0.2719, 0.6244]], "relaxed_in": "r²SCAN+rVV10", "starting_structure": "a calculated one from the Materials Project"}, "ground_state": {"method": "r²SCAN+rVV10", "program": "dft", "energy_above_hull_meV_per_atom": 11, "magnetic_order": "none"}, "notes_on_the_results": {"notes": ["The undoped crystal's own electrons and holes change the coefficient by 10 μV/K or more up to 10¹⁸ per cm³ at 900 K, and the second set's often at heavier doping and lower temperature too. Those values hang on the gap, and on giving electrons and holes the same relaxation time. r²SCAN usually makes a gap too narrow. HSE06 gives these bands a gap of 1.52 eV.", "The bands have a gap of 0.89 eV, against a gap of 0.93 eV without spin–orbit coupling.", "Within 0.3 eV of their bottom, the conduction bands have minima at Γ (one valley), at the zone-boundary point k = (0.5, 0.5, 0) (2 valleys, 0.19 eV higher) and at the zone-boundary point k = (0, 0, 1) (one valley, 0.22 eV higher). Here k is in the reciprocal axes of the conventional cell. Valleys with a barrier of under 15 meV between them count as one.", "The undoped values hang on the gap, and the coefficient above all on the assumption that electrons and holes have the same relaxation time. At 600 K they hold only for a perfect crystal, since a real one's defects can outnumber so few carriers. At 300 K the gap is too wide for the sums to give them.", "The highest power factor is sought among the dopings of 10¹⁷ to 10²¹ per cm³ that give the coefficient the carriers' own sign, and leave the Fermi level within 0.5 eV of the gap. At 300 K its coefficient is under 100 μV/K in size, so the carriers' own conduction of heat would leave a poor thermoelectric."]}, "run_times": {"this_property": ["r²SCAN single point, 2 runs (7 atoms): 9 s (4×4×4 k-mesh) and 14 s (245 k-points) on 4 vCPUs (AMD EPYC).", "r²SCAN single point with band energies, 2 runs (7 atoms, 128 k-points): 9 s (bands at 3 k-points) and 23 s (bands at 126 k-points) on 4 vCPUs (AMD EPYC).", "r²SCAN+SOC single point with band energies, 4 runs (7 atoms, 128 k-points): from 16 s (bands at 3 k-points) to 71 s (bands at 135 k-points) on 16 vCPUs (Intel Xeon), summing to 2.4 min.", "BoltzTraP2, band interpolation and Boltzmann transport (7 atoms, 12 bands, 242 irreducible k-points): 18 s on 4 vCPUs (AMD EPYC).", "BoltzTraP2, band interpolation and search for valleys (7 atoms, 12 bands, 242 irreducible k-points): 15 s on 4 vCPUs (AMD EPYC).", "Together these used 44 vCPU-minutes."]}}